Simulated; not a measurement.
{"formula": "V2MoAl", "space_group": "P4/mmm", "property": "electric field gradients and quadrupole couplings", "method": {"name": "r²SCAN", "program": "dft", "known_error": "In our tests on 74 crystals, none a known magnet or with a U, 83 quadrupole couplings lay typically 10% from the measured ones, but small ones can be far off, and in four salts with nearly degenerate d orbitals Fe's Mössbauer splittings were mostly 1.6 to 3 times too large."}, "notes": ["The gradients are for atoms at rest. Vzz is the tensor's principal value of largest size. A coupling is the size of eQVzz/h, for the isotope's tabulated quadrupole moment Q (Stone, IAEA, INDC(NDS)-0833, 2021).", "The gradients are those of the magnetic state, whose order, uneven filling of the orbitals or slight distortion can give a site a gradient or an asymmetry that the structure's symmetry forbids. Where it makes a site's atoms differ, the largest is given. An NQR line leaves out the hyperfine field of that order, which would split it.", "The remaining notes are on the crystal's structure and ground state.", "r²SCAN can give a metal moments that are too large, or that the real one lacks, and can choose the wrong order."], "caution": "Some of these results are doubtful; see the notes after them.", "structure": {"cell": {"a": 4.23, "c": 3.214}, "sites": [["V", "2e", 0, 0.5, 0.5], ["Mo", "1a", 0, 0, 0], ["Al", "1c", 0.5, 0.5, 0]], "relaxed_in": "r²SCAN", "starting_structure": "a calculated one from the Alexandria database"}, "values": {"sites": {"V": {"Vzz_1e21_V_per_m2": -3.19, "asymmetry": 0.42, "isotope": "51V", "quadrupole_coupling_size_MHz": 4.01, "highest_NQR_line_MHz": 0.844}, "Mo": {"Vzz_1e21_V_per_m2": -3.34, "asymmetry": 0.0, "isotope": "95Mo", "quadrupole_coupling_size_MHz": 1.78, "highest_NQR_line_MHz": 0.533}, "Al": {"Vzz_1e21_V_per_m2": 1.26, "asymmetry": 0.0, "Vzz_axis": "along c", "isotope": "27Al", "quadrupole_coupling_size_MHz": 4.45, "highest_NQR_line_MHz": 1.34}}}, "ground_state": {"method": "r²SCAN", "program": "dft", "energy_above_hull_meV_per_atom": 54, "magnetic_order": "antiferromagnetic"}, "notes_on_the_results": {"notes": ["By Löwdin's projections, Al's p orbital along the axis of Vzz holds 0.81 electrons, and the two across it 0.94 each on average. These counts move charge from anions to cations, so they compare only between sites with like neighbours, and to about 0.03 electron. In our tests an imbalance of under 0.2 electron followed the gradient poorly.", "At V and Mo, a coarser mesh of k-points may change the gradient by up to a quarter, or by 0.04 × 10²¹ V/m² where it is small.", "The remaining notes are on the crystal's structure and ground state.", "Another structure of this formula, one from OQMD in space group Ama2, lies 9 meV per atom below the crystal."]}, "run_times": {"this_property": ["r²SCAN single point with electric field gradients, 2 runs (8 atoms, spin-polarised): 12 s (3,528 k-points) and 28 s (1,620 k-points) on 16 vCPUs.", "r²SCAN single point (8 atoms, 1,792 k-points, spin-polarised): 27 s on 16 vCPUs (Intel Xeon).", "Together these used 18 vCPU-minutes."]}}